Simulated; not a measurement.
{"formula": "Al5C3N", "space_group": "P6_3/mmc", "property": "point defect", "of": {"defect": "N vacancy"}, "method": {"name": "HSE06 supercell at one k-point, with the atoms held where r²SCAN left them after a search in PBEsol, and corrected for its size", "program": "VASP 6.6.1, with our DFT code for the band gap and the permittivities, and pydefect 0.10.1 for the correction", "known_error": "Seven anion vacancies' levels were 0.5 eV from measured ones on average."}, "notes": ["Charges from +3 to +1 were calculated, in a supercell of 126 atoms whose images lie 8.8 Å apart. There, at one mean-value k-point, away from Γ, VASP relaxed five defect structures with PBEsol, and then, with r²SCAN, the best at each charge that the defect held. A relaxation stops, often at its first step in the second functional, once it is predicted to gain under 4 meV more in the first or 8 meV in the second, and that gain is counted. One that runs out of steps may have up to 50 meV left. The size correction (after Kumagai and Oba) uses a static permittivity of 14 to 25 by axis.", "VASP then ran HSE06 on one of the defect's structures and on the perfect cell, with the atoms held. Those are the states that were stable in r²SCAN or might become so, and the hybrid hasn't tested any other charge. The valence-band top is the perfect cell's highest level, moved by r²SCAN's step from its k-point to the true top, and the gap of 2.3 eV is HSE06's by our DFT code.", "A shallow level's depth isn't the hybrid's own, since the model takes its mass and permittivity from the study in r²SCAN.", "The remaining notes are on the crystal's structure and ground state.", "A measured crystal that otherwise matches it is reported with a distortion to a lower symmetry, which the calculated one lacks.", "The gap in r²SCAN is typically 20 to 30% too narrow, by our tests."], "caution": "Some of these results are doubtful; see the notes after them.", "structure": {"cell": {"a": 3.328, "c": 20.806}, "sites": [["Al", "2c", "1/3", "2/3", 0.25], ["Al", "4e", 0, 0, 0.1541], ["Al", "4f", "1/3", "2/3", 0.0479], ["C", "2a", 0, 0, 0], ["C", "4f", "1/3", "2/3", 0.14], ["N", "2b", 0, 0, 0.25]], "relaxed_in": "r²SCAN", "starting_structure": "a measured one from the Crystallography Open Database"}, "values": {"host_band_gap_eV": 2.32, "stable_charges": [1, 0], "further_charges_may_be_stable": true, "transition_levels": [{"charges": "+1/0", "above_valence_band_eV": 2.3, "below_conduction_band_eV": 0.02, "kind": "shallow donor"}]}, "ground_state": {"method": "r²SCAN", "program": "our DFT code", "energy_above_hull_meV_per_atom": 47, "magnetic_order": "none"}, "notes_on_the_results": {"notes": ["As the Fermi level rises through the gap, the defect's charge goes from +1 to 0. (+1/0) is shallow: no supercell had that charge, and a hydrogen-like model with a calculated band mass of 0.36 free-electron masses binds it by roughly 0.017 eV. No negative state was found to be stable in the gap.", "Counting from the valence-band top, the study from r²SCAN's energies, in the same gap, has (+1/0) shallow, about 0.017 eV from the conduction-band bottom by a hydrogen-like model.", "At a charge of +1, its 5 nearest Al (at first 1.92 to 2.00 Å away) move about 0.05 Å outwards.", "No run was made at a charge of 0, so a deeper state there isn't ruled out. No run was made at a negative charge, since the search stops where PBEsol shows no level of the defect's own for more electrons, so such a state isn't ruled out.", "The remaining notes are on the crystal's structure and ground state.", "The crystal's relaxation began in space group P6_3mc with 18 atoms in the primitive cell, and ended within 0.03 Å of the higher symmetry of space group P6_3/mmc."]}, "run_times": {"this_property": ["Our DFT code, r²SCAN single point (18 atoms, 98 k-points): 6 s on 4 vCPUs (AMD EPYC).", "Our DFT code, HSE06 single point with band energies (18 atoms, 98 k-points, bands at 1 k-point): 44 s on 16 vCPUs (AMD EPYC).", "Our DFT code, r²SCAN single point with band energies (18 atoms, 162 k-points, bands at 4 k-points): 10 s on 4 vCPUs (AMD EPYC).", "Our DFT code, r²SCAN DFPT Γ-point phonons, permittivity and Born charges with their ground state (18 atoms, 128 k-points, further k-points of its own for the field's response): 25 s on 16 vCPUs (AMD EPYC).", "pydefect, finite-size charge corrections, 10 runs: 2 to 4 s each on 4 vCPUs, summing to 30 s.", "Its runs, timed or not, include those on the perfect crystal, and the semilocal search for the defect's structures."]}}